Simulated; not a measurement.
{"what": "Modifying a surface, as before an etch: added HF, on bare monoclinic WO₃(001)", "coverage": "2 HF molecules in the cell, which is 1.8 per nm², or 1 for each (1×1) cell of the unreconstructed face", "series": "The coverage changes, through 1, 2, 3, 4 and 6 in the cell.", "method": "Plane-wave PAW DFT in our DFT code, with a smooth cutoff centred on 570 eV, a Γ-centred 2×2 mesh, a dipole correction, and Gaussian smearing of 0.02 eV, extrapolated to zero. Slabs and gases were relaxed in r²SCAN+rVV10. RPBE, rev-vdW-DF2 and HSE06 are single points on the r²SCAN+rVV10 structures and lattice, and of those only rev-vdW-DF2 has dispersion. The cell keeps the untreated lattice, so a modified layer can be strained. Energies have no zero-point, thermal or spin–orbit terms, and none is a barrier. Each slab's energy had a search for lower electronic states, spin-polarised ones included (a lighter one in HSE06). Each gas is the lowest of a few shapes, in each functional's own lowest spin, which needn't be the measured ground state.", "starting_surface": "W₃₂O₉₆, over 108.5 Å². The slab was cut from the bulk crystal, with 4 layers of octahedra, of which the lowest 2 are held. Half of the outer W keep their upright O. Its back is bare and relaxed. The crystal's relaxed lattice is up to 2.5% from the measured one (Acta Cryst. B 25, 1420), and the slab's W planes lie 3 to 4% further apart than in that relaxed crystal.", "search": "Basin hopping with short anneals, on the learned potentials PET-MAD-XS and PET-MAD-S (1.6), which have no spin, tried 4,779 structures, with the added atoms on the surface, in its bonds and beneath it. The lowest structures with other added elements were also tried here, first on a learned potential. The structure shown was missed by this coverage's own search, and made from the lowest with another element in the added one's place. The surface's own atoms could move, but none was added or lost. A structure didn't count if a molecule had come off (but for a hydride that hydrogen bonds hold), if two like added atoms had bonded, if one lay among the held atoms, or if it stood over 6 Å above the starting top. DFT calculated 18 of them and relaxed 17, with PET-MAD-S choosing the optimiser's steps. The lowest in this cell needn't be the real surface's form, nor one that it can reach.", "known_errors": "This surface's values haven't been checked against measurements. On elemental metals, r²SCAN+rVV10 overbound 14 measured adatoms by a mean 12% of their bonds (0.41 eV), and RPBE erred by 5%. Against nine measured enthalpies of reactions among main-group gases, the bare electronic energies were off by a mean 2% (0.16 eV) in r²SCAN+rVV10, 8% in RPBE, 5% in rev-vdW-DF2 and 2% in HSE06. Against four of tungsten's fluorides, which also lack spin–orbit coupling, r²SCAN+rVV10 overbound by a mean 7% (0.9 eV). Removal energies haven't been checked against measurements, and aren't etch rates. They can jump by several eV between coverages, with how well the hole heals. Of about 1,600 whose remaining atoms another calculation also reached, a fifth were over 10% lower with the rest in its lowest known form. RPBE's removal energies can be far below the others'. In one test each on Si, TiN and HfO₂, relaxing the slabs in RPBE at its own volume raised them by 1, 5 and 19% (up to 0.65 eV), which closed under a fifth of that difference. A second search, twice as hard and from another seed, ended over 0.05 eV a cell above or below the first in 3 of 78 plain overlayers, and in 33 of 76 rebuilt layers. Those 33 differed by a median 3% of the mean reaction energy (0.04 eV), and four by over 10%. On the same structures and one k-point, VASP differed from our DFT code by a mean 0.7% in both 173 reaction energies (0.01 eV) and 100 removal energies (0.03 eV).", "lowest_structure_in_r²SCAN+rVV10": "The added atoms lie on the surface, and break none of its back bonds. Still whole: 0 of the 2 HF. Formed, and still on the surface: 1 H₂O (1 bonded to an atom of the surface).", "reaction_energies_eV (negative is downhill)": [{"reaction": "HF(g) → HF(surface, split or whole)", "mean_from_the_starting_surface": {"r²SCAN+rVV10": -1.08, "RPBE": -0.2, "rev-vdW-DF2": -0.87, "HSE06": -0.62}, "methods_on_its_sign": "they agree", "mean_from_1_to_2_in_the_cell": {"r²SCAN+rVV10": -1.29, "RPBE": -0.26, "rev-vdW-DF2": -1.03, "HSE06": -0.76}}], "taking_off_an_atom": {"about": "The energy to take one atom of the surface into the gas, alone or with ligands from within 5 Å. PET-MAD-S ranked up to 12 unlike atoms that have enough within that reach, mostly with only their own and the nearest others, and DFT relaxed what the easiest of those left behind. That had no further search, so each value is an upper bound on its reaction's energy in this cell. A lone atom was taken from a modified site. Bonds and moves are net changes, since a like atom can drop into the hole. Only these products were tried.", "from_this_surface": [{"leaves_as": "WO₂F₂(g)", "its_unpaired_electrons_in_r²SCAN+rVV10": 0, "energy_eV": {"r²SCAN+rVV10": 4.78, "RPBE": 1.66, "rev-vdW-DF2": 4.05, "HSE06": 3.31}, "methods_on_the_sign": "they agree", "bonds_cut": {"W–O": 5, "W–F": 1}, "its_ligands": "It had 3 of its 4 ligands, and took 1 from other atoms.", "atoms_tried": 2, "largest_move_of_the_rest_Å": 1.1}, {"leaves_as": "H₂O(g)", "its_unpaired_electrons_in_r²SCAN+rVV10": 0, "energy_eV": {"r²SCAN+rVV10": 1.4, "RPBE": 0.51, "rev-vdW-DF2": 1.22, "HSE06": 0.98}, "methods_on_the_sign": "they agree", "bonds_cut": {"W–O": 1}, "its_ligands": "It had 2 of its 2 ligands already.", "atoms_tried": 9, "largest_move_of_the_rest_Å": 0.35, "with_the_rest_in_its_lowest_known_form": {"about": "Another calculation reached a lower structure of the remaining atoms, as the surface with O replaced by 2 F (1 in the cell). Getting there from this one may take several hops, which weren't calculated.", "energy_eV": {"r²SCAN+rVV10": 1.2, "RPBE": 0.0, "rev-vdW-DF2": 1.0, "HSE06": 0.63}}}]}, "the_modified_layer": {"about": "All in r²SCAN+rVV10, as means over each group. For the surface's own atoms, two numbers are the values before and after the modification. Bonds are judged by distance. A back bond joins two of the starting surface's atoms, other than H and terminal groups, and counts as broken once it's 25% longer or another atom has gone into it. ICOHP (more negative for a stronger covalent bond, and not a bond energy) and the bond order ICOBI come from our DFT code's own, still provisional projection, and compare only between bonds of the same elements. Bader's charges are left out where their basins are in doubt. Löwdin's depend on the projection, and show only trends.", "added_atoms": [{"atoms": "2 F, bonded to 1 W", "height_over_those_Å": 1.83, "Bader_charge_e": -0.63, "Löwdin_charge_e": -0.42, "F–W": {"length_Å": 1.875, "range_Å": [1.84, 1.91], "ICOHP_eV": -6.33, "ICOBI": 0.72}}, {"atoms": "2 H, bonded to 1 O", "height_over_those_Å": 0.27, "Bader_charge_e": 0.64, "Löwdin_charge_e": 0.43, "H–O": {"length_Å": 0.977, "ICOHP_eV": -9.16, "ICOBI": 0.74}}], "lowest_and_highest_added_atom_over_the_starting_top_Å": [-0.5, 0.03], "mean_distance_to_the_nearest_like_added_atom_Å": {"H": 1.56, "F": 4.18}, "the_surface's_atoms": [{"atoms": "1 O, bonded to 2 H of the added atoms", "rise_Å": -0.24, "Bader_charge_e": [-0.79, -1.22], "change_of_Löwdin_charge_e": -0.26}, {"atoms": "2 W, bonded to 1 F of the added atoms", "rise_Å": -0.16, "Bader_charge_e": [3.12, 3.24], "change_of_Löwdin_charge_e": 0.07, "back_bonds_an_atom": {"before": 5.0, "kept": 5.0}, "kept_back_bonds": {"to": "O", "length_Å": [1.929, 1.908], "ICOHP_eV": [-6.62, -6.89], "ICOBI": [0.837, 0.877]}}], "broken_back_bonds_in_the_cell": 0}, "levels_eV": {"about": "The edges are the highest filled and lowest empty levels on the mesh, from the vacuum over the top face. The whole slab's are often states of its untreated back, so the upper half's take only levels with a third or more of their weight above about the starting slab's middle, and can jump by 1 eV or more as a level crosses that share. They are a thin slab's, which may be surface states, and aren't the bulk's ionisation energy or electron affinity.", "edges": {"r²SCAN+rVV10": {"before": {"whole_slab": [-8.25, -6.91], "upper_half": [-8.25, -6.83]}, "after": {"whole_slab": [-8.36, -7.02], "upper_half": [-8.36, -6.4]}}, "HSE06": {"before": {"whole_slab": [-9.0, -6.79], "upper_half": [-9.0, -6.71]}, "after": {"whole_slab": [-9.13, -6.92], "upper_half": [-9.13, -6.28]}}}, "rise_of_the_vacuum_level_over_the_held_atoms'_potential": {"r²SCAN+rVV10": 0.1, "RPBE": 0.1, "rev-vdW-DF2": 0.09, "HSE06": 0.12}}, "other_structures": {"others_that_r²SCAN+rVV10_relaxed_to_within_0.01_to_0.2_eV_a_cell": 4, "some_with_other_sites_or_bonds (which needn't be the next lowest)": [{"r²SCAN+rVV10_energy_above_this_one_eV_a_cell": 0.22, "added_atoms": "2 H bonded to 1 O; 1 F bonded to 1 W; 1 F bonded to 2 W, with at least one of those over 0.6 Å above it. Broken bonds of the surface's own: 1."}]}, "structure": {"about": "Relaxed in r²SCAN+rVV10, in Cartesian Å, and without its 99 deepest atoms.", "cell": [[10.416, 0.0, 0.0], [-0.042, 10.416, 0.0], [0.0, 0.0, 35.0]], "added": ["H 8.67 1.94 17.87", "H 10.23 2.10 17.87", "F 6.48 8.63 17.62", "F 9.81 6.11 17.35"], "others": ["O 1.56 8.35 17.74", "O 7.08 3.06 17.66", "O 1.20 3.35 17.65", "O 9.50 1.50 17.60", "O 2.83 5.01 16.13", "O 2.85 10.18 16.12", "W 1.60 8.75 16.11", "O 5.35 4.67 16.10", "O 3.17 2.29 16.07", "W 1.77 3.50 16.05", "W 6.87 3.55 16.03", "O 7.94 10.25 16.01", "O 0.12 9.89 16.00", "O 8.03 4.96 15.92", "O 8.34 7.61 15.88", "W 6.99 8.74 15.85", "O 3.14 7.53 15.63", "O 5.66 2.03 15.52", "O 5.75 7.19 15.51", "O 5.33 9.82 15.50", "W 9.61 6.03 15.45", "W 4.28 6.12 15.39", "W 9.54 0.99 15.39", "O 0.61 2.01 15.37", "O 0.55 7.30 15.36", "W 4.26 0.85 15.36", "O 8.31 2.36 15.35", "O 0.26 4.57 15.35", "O 7.14 8.82 13.85"]}, "run_times": ["r²SCAN+rVV10 relaxation of the starting surface in our DFT code, with other functionals' single points (128 atoms): 674 s on 16 vCPUs (AMD EPYC).", "r²SCAN+rVV10 relaxations of a gas in our DFT code, with other functionals' single points, 3 runs (2 to 5 atoms): 364 to 1,851 s each on 8 vCPUs (AMD EPYC, Intel Xeon).", "relaxations with the treatment undone, on the learned potential PET-MAD-S (1.6): 77 s on 16 vCPUs (AMD EPYC 9755).", "HSE06 single points in our DFT code, from r²SCAN+rVV10's states, 2 runs (128 to 132 atoms): 51 to 132 s each on one H100.", "basin hopping on the learned potentials PET-MAD-XS and PET-MAD-S (1.6), 2 runs (132 atoms): 1,464 to 1,470 s each on 16 vCPUs (AMD EPYC, Intel Xeon).", "r²SCAN+rVV10 relaxations of a coverage's candidates in our DFT code, with other functionals' single points, 3 runs (132 atoms): 1,450 to 3,941 s each on 16 vCPUs (AMD EPYC, AMD EPYC 9755, Intel Xeon 6975P-C).", "relaxations with a learned potential, and not DFT, 2 runs (132 atoms): 2 to 3 s each on one shared H100.", "r²SCAN+rVV10 relaxations of the surfaces that products leave behind, in our DFT code, with other functionals' single points (129 atoms): 2,793 s on 16 vCPUs (Intel Xeon 6975P-C)."]}